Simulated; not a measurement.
{"conductor": "Ru (hcp)", "boundary": "(10-11)[1-210] symmetric tilt boundary", "disorientation_deg": 58, "guest": "N", "series": ["The resistance that guests add to the (10-11)[1-210] symmetric tilt boundary of Ru (hcp)", "The resistance that N adds to conductors' grain boundaries"], "method": "Landauer transmission at zero bias between two semi-infinite perfect crystals, from plane-wave PAW DFT in our DFT code, in r²SCAN, PBEsol and LAK (the meta-GGA of Lebeda, Aschebrock and Kümmel), all on one structure. The junction's potential comes from a slab of 47 atoms, with about 15 Å or more of each crystal, k-points that span 38 Å or more, a Gaussian smearing of 0.1 eV and no search for lower electronic states. The program then solved that slab again with Fermi–Dirac occupations at 300 K, on k-points that it chose for an error of 1% in the resistance (392 inequivalent ones in r²SCAN, where the table of runs counts the first run's). Each crystal's potential comes from a bulk run of its own. The plane waves fade out smoothly around 510 eV in r²SCAN, 480 eV in PBEsol and 570 eV in LAK. The conductance per area, G, is averaged over the electrons' energies at 300 K, with the atoms at rest, and is summed over 1,322 inequivalent k-points in r²SCAN, which the program refined. With G₁ and G₂ the perfect crystals' ballistic conductances, the specific resistance is 1/G − (1/G₁ + 1/G₂)/2, a formula that takes the arriving electrons' directions to be randomised. 1 fΩ m² is 10⁻¹⁵ Ω m². Those sizes and methods are of the cell with 7.6 guests per nm². The clean boundary has the same cutoffs, in its own repeat.", "structure_found_by": "The clean boundary is flat, ordered and at 0 K. 1,969 trials on interatomic potentials, ranked by the learned potential PET-MAD, proposed its forms. r²SCAN relaxed the best in a periodic bicrystal, whose boundaries are about 14 Å apart, and this is the lowest that ended soundly, or the simplest that ties with it. It was then set between two perfect crystals at r²SCAN's lattice, which were held at the offset of that bicrystal's grains, and r²SCAN relaxed the 19 Å between them again, in a slab with about 7 Å or more of each. At 1.52 guests per nm², a learned potential proposed the guest's sites, r²SCAN relaxed 7 of them, and the lowest sound one was taken. Each denser cell starts from that site in a smaller repeat, with no new search, so it needn't be the lowest form at its coverage, and whether it would form wasn't calculated. Every cell was relaxed as a bicrystal with guests at one of its two boundaries, whose grains could part and slide, and then between perfect crystals as the clean one was. The guests are an ordered array, and not a random one. The dilute guest had no moment over 0.1 μB, so no cell has spin.", "tests": "On 15 ordered grain boundaries in 11 conductors, 25 Å of each crystal in the slab changed the resistance by at most 0.5%. Relaxing a region about 10 Å thicker around each of those boundaries changed its resistance by at most 2%. As a second code, SIESTA with TBtrans repeated 200 of our smaller ordered boundaries in PBEsol, on the same structures and by the same formula. Of those, 95 had a guest, and 183 were drawn at random. It gave no result on 2 more. Our DFT code's whole resistance differed from SIESTA's by a median 1.3%, and by at most 20%. In seven null tests, in which the guest was the host's own atom in a shaken supercell, the resistance came within 1.5% of the clean boundary's, and our margin for a real change is twice that. Without the refined run, what the guests add in the main method moved by a median 0.2% of the clean boundary's resistance, and by at most 3%, in 51 cells of 19 cases. A null test at copper's coherent twin was then 3.6% off, so without that run the margin is 7% at a boundary that reflects under a tenth.", "lab_check": "We found no usable measurement of what a known amount of an impurity adds to a boundary's resistance. On elemental metals' clean boundaries this method missed its lab check, as in earlier studies, since real polycrystals resisted up to several times as much.", "the_dilute_site": {"about": "In r²SCAN, PBEsol and RPBE, on r²SCAN's structures, scaled to each method's lattice, at a fixed length and at 0 K. A negative energy favours the boundary over the guest's lowest site in the bulk. In 20 tests, twice the area moved such an energy by about 0.04 eV on average (3 to 6% of the mean size), and by 0.2 eV at most. The lab check above isn't of these energies.", "sort": "an added atom", "distance_from_the_boundary's_plane_A": 1.55, "segregation_energy_eV": {"r²SCAN": -0.69, "PBEsol": -0.7, "RPBE": -0.63}}, "by_coverage": [{"guests_per_nm2": 1.52, "guests'_spacing_along_their_rows_and_between_those_A": [8.3, 7.9], "doubts": ["Some of these results are doubtful; see the notes after them."], "results": {"r²SCAN": {"specific_resistance_fOhm_m2": 0.418, "conductance_per_fOhm_m2": 0.9678, "perfect_crystal's_ballistic_conductance_per_fOhm_m2": 1.62, "percent_of_channels_reflected": 40.4, "program's_estimate_of_the_k_sum's_error_in_the_conductance_percent": 0.8}, "PBEsol": {"specific_resistance_fOhm_m2": 0.418, "conductance_per_fOhm_m2": 0.9651, "perfect_crystal's_ballistic_conductance_per_fOhm_m2": 1.62, "percent_of_channels_reflected": 40.3, "program's_estimate_of_the_k_sum's_error_in_the_conductance_percent": 0.9}, "LAK": {"specific_resistance_fOhm_m2": 0.422, "conductance_per_fOhm_m2": 0.9654, "perfect_crystal's_ballistic_conductance_per_fOhm_m2": 1.63, "percent_of_channels_reflected": 40.7, "program's_estimate_of_the_k_sum's_error_in_the_conductance_percent": 0.9}}, "clean_boundary's_specific_resistance_fOhm_m2": {"r²SCAN": 0.284, "PBEsol": 0.283, "LAK": 0.287}, "added_resistance_fOhm_m2": {"r²SCAN": 0.134, "PBEsol": 0.134, "LAK": 0.135}, "added_as_percent_of_the_clean": {"r²SCAN": 47, "PBEsol": 47, "LAK": 47}, "agreement": "All 3 methods with a value have it raise the resistance, by 47%.", "in_r²SCAN": {"guest's_neighbours_within_1.25_times_its_shortest_bonds_A": {"Ru": [1.91, 2.02, 2.02, 2.03, 2.03]}, "widening_over_the_clean_boundary_A": 0.08, "grains'_slide_from_the_start_A": 0.02, "largest_change_in_a_distance_under_3.5_A_from_the_start_A": 0.02, "guest's_Bader_charge_e": -1.06}, "notes_on_the_results": {"doubts": ["In LAK this cell or the clean one lacks the second, refined self-consistent run, so their difference is less sure."]}}, {"guests_per_nm2": 2.53, "guests'_spacing_along_their_rows_and_between_those_A": [6.3, 6.2], "results": {"r²SCAN": {"specific_resistance_fOhm_m2": 0.462, "conductance_per_fOhm_m2": 0.9277, "perfect_crystal's_ballistic_conductance_per_fOhm_m2": 1.62, "percent_of_channels_reflected": 42.9, "program's_estimate_of_the_k_sum's_error_in_the_conductance_percent": 0.7}, "PBEsol": {"specific_resistance_fOhm_m2": 0.463, "conductance_per_fOhm_m2": 0.9244, "perfect_crystal's_ballistic_conductance_per_fOhm_m2": 1.62, "percent_of_channels_reflected": 42.8, "program's_estimate_of_the_k_sum's_error_in_the_conductance_percent": 0.7}, "LAK": {"specific_resistance_fOhm_m2": 0.468, "conductance_per_fOhm_m2": 0.9244, "perfect_crystal's_ballistic_conductance_per_fOhm_m2": 1.63, "percent_of_channels_reflected": 43.2, "program's_estimate_of_the_k_sum's_error_in_the_conductance_percent": 0.7}}, "clean_boundary's_specific_resistance_fOhm_m2": {"r²SCAN": 0.284, "PBEsol": 0.283, "LAK": 0.287}, "added_resistance_fOhm_m2": {"r²SCAN": 0.179, "PBEsol": 0.179, "LAK": 0.181}, "added_as_percent_of_the_clean": {"r²SCAN": 63, "PBEsol": 63, "LAK": 63}, "agreement": "All 3 methods with a value have it raise the resistance, by 63%.", "in_r²SCAN": {"guest's_neighbours_within_1.25_times_its_shortest_bonds_A": {"Ru": [1.91, 1.99, 1.99, 2.06, 2.06]}, "widening_over_the_clean_boundary_A": 0.14, "grains'_slide_from_the_start_A": 0.08, "largest_change_in_a_distance_under_3.5_A_from_the_start_A": 0.13, "guest's_Bader_charge_e": -1.05}}, {"guests_per_nm2": 7.6, "guests'_spacing_along_their_rows_and_between_those_A": [2.7, 4.9], "results": {"r²SCAN": {"specific_resistance_fOhm_m2": 0.805, "conductance_per_fOhm_m2": 0.7043, "perfect_crystal's_ballistic_conductance_per_fOhm_m2": 1.63, "percent_of_channels_reflected": 56.7, "program's_estimate_of_the_k_sum's_error_in_the_conductance_percent": 0.7}, "PBEsol": {"specific_resistance_fOhm_m2": 0.803, "conductance_per_fOhm_m2": 0.704, "perfect_crystal's_ballistic_conductance_per_fOhm_m2": 1.62, "percent_of_channels_reflected": 56.5, "program's_estimate_of_the_k_sum's_error_in_the_conductance_percent": 0.7}, "LAK": {"specific_resistance_fOhm_m2": 0.816, "conductance_per_fOhm_m2": 0.6991, "perfect_crystal's_ballistic_conductance_per_fOhm_m2": 1.63, "percent_of_channels_reflected": 57.1, "program's_estimate_of_the_k_sum's_error_in_the_conductance_percent": 0.7}}, "clean_boundary's_specific_resistance_fOhm_m2": {"r²SCAN": 0.284, "PBEsol": 0.283, "LAK": 0.287}, "added_resistance_fOhm_m2": {"r²SCAN": 0.521, "PBEsol": 0.519, "LAK": 0.529}, "added_as_percent_of_the_clean": {"r²SCAN": 184, "PBEsol": 183, "LAK": 184}, "agreement": "All 3 methods with a value have it raise the resistance, by 183% to 184%.", "in_r²SCAN": {"guest's_neighbours_within_1.25_times_its_shortest_bonds_A": {"Ru": [1.93, 2.06, 2.06, 2.08, 2.08]}, "widening_over_the_clean_boundary_A": 0.44, "grains'_slide_from_the_start_A": 0.12, "largest_change_in_a_distance_under_3.5_A_from_the_start_A": 0.3, "guest's_Bader_charge_e": -1.03}}], "the_boundary": {"about": "In r²SCAN, for the clean boundary in the periodic bicrystal. A bond joins atoms within 3.24 Å. An atom is disturbed if its neighbours lie, as a root mean square, over a tenth of the shortest bond from their places in either grain.", "lattice_constants_A": [2.704, 2.704, 4.262], "energy_J_m2": 0.591, "excess_volume_A3_per_A2": 0.06, "repeat's_area_A2": 13.2, "the_boundary's_plane_is": "a mirror", "disturbed_atoms_per_nm2": 15.2, "net_bonds_missing_per_nm2": 0.0, "shortest_distances_A": {"bicrystal": {"Ru–Ru": 2.53}, "bulk": {"Ru–Ru": 2.64}}}, "structure_at_7.6_guests_per_nm2": {"guest's_place_among_the_atoms_between_counted_from_0": 8, "repeat_in_the_plane_A": [[2.7041, 0.0, 0.0], [-1.352, 4.8633, 0.0]], "lower_crystal": {"fills_the_heights_below_A": 5.147, "vectors_A": [[-2.7041, 0.0, 0.0], [-1.3521, -4.8633, 0.0], [1.352, 1.1277, 2.0524]], "atoms_A": [["Ru", -2.031, 5.601, 6.345], ["Ru", -0.679, 4.109, 8.055]]}, "atoms_between_A": [["Ru", 0.673, 2.986, 6.007], ["Ru", 2.025, 0.742, 6.342], ["Ru", -0.679, 4.122, 8.048], ["Ru", 0.673, 1.87, 8.402], ["Ru", 2.025, 0.381, 10.119], ["Ru", -0.679, 3.016, 10.405], ["Ru", 0.673, 1.544, 12.165], ["Ru", 0.673, 4.144, 12.593], ["N", -0.679, 2.693, 13.213], ["Ru", 0.673, 0.474, 14.697], ["Ru", -0.679, 2.723, 15.145], ["Ru", 0.673, 4.277, 16.754], ["Ru", 0.673, 1.643, 17.105], ["Ru", -0.679, 3.118, 18.838], ["Ru", 2.025, 0.488, 19.173], ["Ru", 0.673, 1.993, 20.876], ["Ru", -0.679, 4.239, 21.218], ["Ru", 2.025, 0.862, 22.93], ["Ru", 0.673, 3.106, 23.275]], "upper_crystal": {"fills_the_heights_above_A": 24.127, "vectors_A": [[2.7041, 0.0, 0.0], [1.3521, 4.8633, 0.0], [-1.352, -1.1277, 2.0524]], "atoms_A": [["Ru", -0.679, 4.231, 21.22], ["Ru", -2.031, 5.723, 22.93]]}}, "run_times": ["r²SCAN relaxation between two leads, in our DFT code, 2 runs (30 to 31 atoms): 27 to 69 s each on 16 vCPUs (AMD EPYC).", "r²SCAN relaxation of a bicrystal and its third vector, in our DFT code, 4 runs (84 to 141 atoms): 10 to 19 s each on one H200.", "r²SCAN relaxation between two leads, in our DFT code, 2 runs (91 to 151 atoms): 14 to 37 s each on one H200.", "r²SCAN transmission in our DFT code, 2 runs (139 to 231 atoms): 2,276 to 6,144 s each on one H200.", "PBEsol transmission in our DFT code, 2 runs (139 to 231 atoms): 1,277 to 6,347 s each on one H200.", "transmission in our DFT code, with no result as it passed its time limit: 7,204 s on one H200.", "LAK transmission in our DFT code, in which at least one calculation stopped for want of memory (231 atoms): 861 s on 32 vCPUs (AMD EPYC).", "LAK transmission in our DFT code, 2 runs (139 to 231 atoms): 276 to 3,044 s each on one H200.", "r²SCAN transmission in our DFT code, 2 runs (46 to 47 atoms): 796 to 3,200 s each on 32 vCPUs (AMD EPYC, Intel Xeon).", "PBEsol transmission in our DFT code, 2 runs (46 to 47 atoms): 635 to 1,280 s each on 32 vCPUs (AMD EPYC).", "LAK transmission in our DFT code, 2 runs (46 to 47 atoms): 980 to 6,458 s each on 32 vCPUs (AMD EPYC).", "r²SCAN relaxation of a bicrystal and its third vector, in our DFT code, 2 runs (28 to 29 atoms): 21 to 72 s each on 16 vCPUs (AMD EPYC)."]}